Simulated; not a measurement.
{"formula": "LiZrSe2", "space_group": "P-3m1", "property": "shifts of the vibrations at Γ with pressure", "method": {"name": "harmonic modes at Γ, from force constants by perturbation theory in r²SCAN, in cells with 2% less and more volume, with the shape and atoms relaxed", "program": "The DFT code, with our own scripts for the modes and their slopes", "known_error": "In our only test on a metal, Sb, the slope was nearly twice the measured one, while in 14 insulators without moments, half of 62 measured slopes, all under 10 cm⁻¹ per GPa, were met within 0.4."}, "notes": ["A Grüneisen parameter is −d ln ν/d ln V, and a slope is that times the frequency over the bulk modulus, both at zero pressure and 0 K.", "In our tests, two codes' Grüneisen parameters differed by up to 0.15 for lines above 170 cm⁻¹, and mostly by up to 0.4 for those from 90 to 150, and none under 90 was compared. For a line near 90 cm⁻¹ that pressure softens fast, they were −5.9 and −4.4.", "In our tests on 20 non-magnetic metals in r²SCAN, 1.5 times the k-points along each axis changed the highest line's Grüneisen parameter by 3% or less in 18, and by 10 and 14% in the other two.", "The k-points can move a metal's low modes far: in our tests a denser mesh raised one by half in one metal, and made a large imaginary one real in another.", "The remaining notes are on the crystal's structure and ground state.", "A real form can lie above another if it is made at high pressure or temperature. DFT can also misrank two forms, as r²SCAN puts rutile above anatase, and hcp Co above bcc."], "caution": "Some of these results are doubtful; see the notes after them.", "values": {"highest_mode_slope_cm-1_per_GPa": 11.9, "highest_mode_gruneisen_parameter": 2.05, "least_gruneisen_parameter_of_modes_from_50_cm-1": 0.83, "modes": [{"frequency_cm-1": 145, "symmetry": "Eg", "allowed_in": "Raman", "gruneisen_parameter": 1.0, "slope_cm-1_per_GPa": 2.7, "kinetic_energy_and_motion": "Se 100%"}, {"frequency_cm-1": 180, "symmetry": "Eu", "allowed_in": "infrared", "gruneisen_parameter": 2.02, "slope_cm-1_per_GPa": 6.6, "kinetic_energy_and_motion": "Zr 47%, Li 37%, Se 16%; stretches Zr–Se"}, {"frequency_cm-1": 196, "symmetry": "A1g", "allowed_in": "Raman", "gruneisen_parameter": 0.83, "slope_cm-1_per_GPa": 3.0, "kinetic_energy_and_motion": "Se 100%"}, {"frequency_cm-1": 214, "symmetry": "Eu", "allowed_in": "infrared", "gruneisen_parameter": 2.87, "slope_cm-1_per_GPa": 11.2, "kinetic_energy_and_motion": "Li 60%, Se 23%, Zr 17%; stretches Li–Se"}, {"frequency_cm-1": 245, "symmetry": "A2u", "allowed_in": "infrared", "gruneisen_parameter": 1.62, "slope_cm-1_per_GPa": 7.2, "kinetic_energy_and_motion": "Zr 44%, Se 36%, Li 20%; stretches Zr–Se"}, {"frequency_cm-1": 321, "symmetry": "A2u", "allowed_in": "infrared", "gruneisen_parameter": 2.05, "slope_cm-1_per_GPa": 11.9, "kinetic_energy_and_motion": "Li 77%, Zr 20%; stretches Li–Se"}], "bulk_modulus_GPa": 55, "percent_change_of_axes_for_1_percent_of_volume": {"a": 0.28, "c": 0.44}}, "structure": {"cell": {"a": 3.744, "c": 6.665}, "sites": [["Li", "1a", 0, 0, 0], ["Zr", "1b", 0, 0, 0.5], ["Se", "2d", "1/3", "2/3", 0.2495]], "relaxed_in": "r²SCAN", "starting_structure": "a calculated one from the Materials Project"}, "ground_state": {"method": "r²SCAN", "program": "dft", "energy_above_hull_meV_per_atom": 15, "magnetic_order": "none"}, "notes_on_the_results": {"notes": ["If it's really a metal, free electrons largely hide the infrared lines.", "A separate calculation of its harmonic spectrum, by frozen waves, found no imaginary mode at its own wavevectors.", "The remaining notes are on the crystal's structure and ground state.", "The crystal lies 15 meV per atom above another structure of this formula, one from Alexandria in space group P6_3/mmc."]}, "run_times": {"this_property": ["r²SCAN relaxation in a fixed cell, 5 runs (4 atoms, 3,000 k-points): from 5 s (1 step) to 15 s (3 steps) on 16 vCPUs, summing to 44 s.", "r²SCAN DFPT Γ-point phonons with their ground state, 3 runs (4 atoms, 3,000 k-points): 2.3 to 4.6 min each on 16 vCPUs, summing to 11 min.", "Together these used 3.2 vCPU-hours."]}}